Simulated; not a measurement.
{"step": "Ni(tmeda)Cl2* + SiH3* → Ni(tmeda)Cl* + SiH3Cl*", "abbreviations": {"tmeda": "tetramethylethylenediamine, C6H16N2"}, "face": "NiSi(111)", "about": "Part of a network of reactions for the thermal atomic layer deposition of NiSi on itself. The slab was cut from the crystal at rev-vdW-DF2's lattice (a = 5.156, b = 3.364, c = 5.600 Å), and is 8.2 Å thick, with its lowest 57% of atoms held and Ni and Si outermost. In rev-vdW-DF2 it had the lowest surface energy, by only 1 to 3%, of 39 endings of 9 low-index faces that aren't polar, each in its smallest cell, at chemical potentials midway between those of the film's equilibria with its two neighbouring solids. In rev-vdW-DF2's tests of this slab with Cl, CO and an adatom, a finer k-mesh than the energies' moved an energy of adsorption by up to 0.01 eV (0.8%), a wider cell (where the site was the same) by 0.009 eV (0.7%), and more held layers by 0.03 eV (2.3%), where the percentages are of those energies' mean size.", "method": "Plane-wave PAW DFT in our DFT code. rev-vdW-DF2 made the structures and vibrations, from starts that learned potentials proposed, and r²SCAN+rVV10, optB88-vdW and RPBE are single points on those structures. optB88-vdW is close kin to rev-vdW-DF2, so their agreement shows little, and RPBE has no dispersion, so it binds large fragments too weakly. A star marks what is adsorbed. Each fragment is alone in its cell on a clean face, where a film that grows is crowded and rough. Energies are electronic, with no zero-point energy unless they say so. The slab is Ni56Si64, with its lowest 68 atoms held, in a cell of 1.54 nm² by 27.5 Å, with a dipole correction. Its k-mesh is 2×2 shifted for structures and 3×3 shifted for energies, which are extrapolated from a Gaussian smearing of 0.2 eV. Each energy had a search for lower electronic states. rev-vdW-DF2's also tested for a magnet, and the other methods have spin only where it found one. Wavenumbers are with the slab held still, so by the reduced mass the stretch of a bond to one of its atoms is too low, by up to about half where that atom is much the lighter. Reactants and products are each at their lowest found, and apart, from runs that aren't among those timed here. For a metal complex that any cycle doses, a whole silane, H2, O2, O3 and N2O, that is only among the forms in which it lands from the gas. Atoms count as bonded within 1.22 times the sum of their covalent radii plus 0.1 Å, and hollows of different stacking aren't told apart.", "search": "The learned potential PET-MAD began 36 scans and 80 guesses with the bonds half made, and refined the lowest, which it also tried at 24 other places. Another learned potential climbed from 32 copies of the lowest tops. DFT tried 1 of the lowest paths, and a lower one may exist. Moves between sites and conformers are taken to be faster than the step. One calculator jumped between all these structures, which is the likely cause of any warning on its trajectory's energy.", "known_errors": ["Against 15 barriers of small molecules on Ru, Rh, Ir and NiAl, derived from measurements (three are those of functionals that match molecular beams, one of them RPBE), the mean absolute error was 0.41 eV (46% of the mean size) in rev-vdW-DF2, 0.50 (55%) in r²SCAN+rVV10, 0.35 (39%) in optB88-vdW and 0.16 (18%) in RPBE. On average rev-vdW-DF2 put the 7 from the gas 0.56 eV (77%) too low, the 5 splittings on the surface 0.29 eV (31%) too low and the 3 recombinations 0.28 eV (22%) too high. In rev-vdW-DF2, 29 differences between them of over 0.2 eV (0.87 on average) were 58% off, and 86% had the right sign. So rev-vdW-DF2 missed our pass mark (0.2 eV and 25%, with differences under 50% off and 85% right in sign). RPBE met it. Trends between faces are barely tested. No measured case had a halogen, a precursor or a large ligand, or was on Mo or a silicide.", "In all 26 whole reactions that were checked against tabulated enthalpies (of metal halides, carbonyls and RuO₄), all four methods put the way from the gaseous precursor to the film too far uphill, by a mean 1.6 to 1.9 eV a molecule (47% to 57% of the mean size). Their spread doesn't show this error, and how it's shared among the steps is unknown.", "A random 162 steps were searched again on PET-MAD alone, about three times as hard and from another seed. In rev-vdW-DF2 its top was over 0.1 eV lower (about 14% of a typical barrier) in 24, and that much higher in 11. Only 10 of the lower ones were converged saddles that lead to the products, and those were at most 0.5 eV lower.", "As a test of the program alone, VASP made r²SCAN+rVV10 single points on the same structures for 1099 steps of smaller fragments without spin. Its barriers differed from our DFT code's by a mean 0.004 eV (0.6% of their mean size), and by at most 0.03."], "outcome": "On the lowest proposed path DFT found no saddle, and its start relaxed straight to the products. The top is no stationary point: DFT relaxed it with its reacting coordinates held where PET-MAD's path was highest, and with springs on any other bond within the adsorbate that was about to part.", "top_above_the_reactants_eV": {"rev-vdW-DF2": 0.82, "r²SCAN+rVV10": 0.99, "optB88-vdW": 0.89, "RPBE": 1.11, "range": "0.29 eV, 30% of their mean size (0.17 eV without RPBE)"}, "reaction_energy_eV": {"rev-vdW-DF2": -1.03, "r²SCAN+rVV10": -0.75, "optB88-vdW": -0.87, "RPBE": -0.76, "range": "0.28 eV, 33% of their mean size (0.28 eV without RPBE)", "signs": "agree"}, "rates": {"about": "By transition-state theory, at kT/h over the highest in free energy of the top and the two sides, with no tunnelling, diffusion or count of equivalent paths. Where two fragments meet, a constant is per site, and is to be multiplied by both coverages. The adsorbate's atoms vibrate harmonically on a rigid slab, with imaginary modes and those under 50 cm⁻¹ raised to that, which understates the entropy of what is loosely bound.", "°C": [200, 300, 400], "forward": {"rev-vdW-DF2_zero_point_change_to_the_top_eV": -0.01, "rev-vdW-DF2_prefactor_over_the_top_at_300_°C_per_s": "2.8e+11", "log10_rate_constant_per_s": {"rev-vdW-DF2": [2.8, 4.3, 5.4], "r²SCAN+rVV10": [1.0, 2.8, 4.1], "optB88-vdW": [2.1, 3.7, 4.8], "RPBE": [-0.2, 1.8, 3.2], "range": [3.0, 2.5, 2.2], "range_without_RPBE": [1.8, 1.5, 1.3]}}, "backward": {"rev-vdW-DF2_zero_point_change_to_the_top_eV": -0.05, "rev-vdW-DF2_prefactor_over_the_top_at_300_°C_per_s": "5.3e+11", "log10_rate_constant_per_s": {"rev-vdW-DF2": [-7.5, -4.1, -1.7], "r²SCAN+rVV10": [-6.3, -3.1, -0.9], "optB88-vdW": [-6.6, -3.4, -1.1], "RPBE": [-7.7, -4.3, -1.9], "range": [1.4, 1.2, 1.0], "range_without_RPBE": [1.2, 1.0, 0.8]}}}, "in_rev-vdW-DF2": {"apart": {"Ni(tmeda)Cl2*": "Ni to 1 Si; Cl to 1 Si (×2)", "SiH3*": "Si to 1 Si", "Ni(tmeda)Cl*": "Ni to 2 Ni and 3 Si; N to 1 Si; Cl to 1 Si", "SiH3Cl*": "no bond to the slab"}, "along_the_path": {"top": {"eV_against_the_top_on_the_structures_mesh": 0.0, "parting_Ni1–Cl27_Å": 2.24, "forming_Cl27–Si28_Å": 3.29, "bonded": "Ni to 1 Si; Cl to 1 Si; Cl to 1 Ni; Si to 1 Ni and 1 Si"}, "after": {"eV_against_the_top_on_the_structures_mesh": -1.42, "parting_Ni1–Cl27_Å": 4.65, "forming_Cl27–Si28_Å": 2.19, "bonded": "Ni to 1 Ni and 3 Si; Cl to 1 Si; Cl to 1 Ni; Si to 1 Ni and 1 Si; H to 1 Si"}}, "at_the_top": {"bonds_to_the_slab_Å": {"Ni1–Si(s)": [2.53], "Cl26–Si(s)": [2.19], "Cl27–Ni(s)": [2.41], "Si28–Ni(s)": [2.33], "Si28–Si(s)": [2.84]}, "own_bonds_Å": {"Ni1–N6": 2.1, "C2–N6": 1.48, "N6–C7": 1.47, "N6–C11": 1.48, "C11–C14": 1.51, "Ni1–N17": 2.25, "C14–N17": 1.49, "N17–C18": 1.47, "N17–C22": 1.48, "Ni1–Cl26": 2.51, "Ni1–Cl27": 2.24, "Si28–H29": 1.5, "Si28–H30": 1.5, "Si28–H31": 1.52}, "bader_charge_e": -0.47, "bader_charges_e": {"Ni1": 0.59, "C2": 0.29, "N6": -0.94, "C7": 0.29, "C11": 0.3, "C14": 0.31, "N17": -0.94, "C18": 0.29, "C22": 0.3, "Cl26": -0.7, "Cl27": -0.56, "Si28": 1.97}, "work_function_eV": {"clean": 4.92, "with_it": 3.6}, "d_band_centre_of_the_bonded_atoms_when_clean_eV": -1.95, "moment_of_the_cell_μB": 1.13, "largest_move_of_a_slab_atom_Å": 0.34, "wavenumbers_cm-1": "42 51 58 66 75 85 105 107 111 115 136 150 159 169 187 200 204 226 234 240 258 273 283 289 301 306 317 352 400 430 437 444 459 472 476 586 764 785 860 870 890 917 943 984 999 1006 1034 1053 1076 1078 1112 1141 1162 1194 1224 1228 1262 1277 1340 1368 1386 1387 1412 1415 1419 1421 1429 1430 1437 1443 1445 1447 1451 1467 1988 2068 2079 2883 2883 2889 2893 2895 2926 2959 2972 2985 2997 3000 3019 3028 3036 3055 3057", "structure_Å": "Ni1 0.00 0.00 2.33; C2 0.76 1.36 4.75; H3 0.45 0.38 5.11; H4 0.59 2.12 5.54; H5 1.83 1.32 4.52; N6 0.03 1.74 3.51; C7 0.63 2.97 2.99; H8 1.66 2.78 2.67; H9 0.06 3.32 2.12; H10 0.62 3.76 3.76; C11 -1.41 2.00 3.79; H12 -1.51 2.87 4.47; H13 -1.87 2.28 2.83; C14 -2.07 0.79 4.39; H15 -3.16 0.97 4.51; H16 -1.67 0.60 5.40; N17 -1.83 -0.42 3.56; C18 -2.97 -0.63 2.65; H19 -2.76 -1.48 1.99; H20 -3.90 -0.85 3.22; H21 -3.13 0.26 2.04; C22 -1.70 -1.61 4.43; H23 -1.58 -2.50 3.81; H24 -2.60 -1.72 5.07; H25 -0.81 -1.51 5.07; Cl26 2.48 0.22 1.99; Cl27 0.53 -2.17 2.16; Si28 -1.19 -4.93 1.69; H29 0.12 -5.14 2.38; H30 -2.05 -4.12 2.61; H31 -1.85 -6.30 1.74; Si(s) -0.47 0.99 0.04; Si(s) 2.49 -0.63 -0.03; Ni(s) 1.19 -2.63 -0.11; Si(s) -2.39 -6.11 -0.60; Ni(s) -1.19 -4.02 -0.45"}}, "notes": ["SiH3Cl* is taken as it lands from the gas, with no full bond from its Si to the slab. A form with one may be much lower, and may be the one in which it lands on another face.", "Whatever has over nine atoms other than H is in a wider cell than the rest. Each energy is taken against its own cell's clean slab.", "Past the top further bonds part, to give Ni(tmeda)* + SiH2Cl* + Cl* + H*, so the path doesn't end at the equation's products, and any backward rate follows only from detailed balance."], "run_times": ["a search for a fragment's poses with the learned potential PET-MAD (147 atoms): 1,884 s on 16 vCPUs (AMD EPYC).", "a search for a step's saddles with the learned potential PET-MAD (151 atoms): 4,857 s on 16 vCPUs (AMD EPYC).", "rev-vdW-DF2 search for a saddle and its ends in our DFT code, with the learned potential PET-MAD choosing the steps (151 atoms): 3,462 s on 16 vCPUs (AMD EPYC).", "rev-vdW-DF2 relaxation of a slab in our DFT code (120 atoms): 55 s on 16 vCPUs (AMD EPYC).", "rev-vdW-DF2 single point on a slab in our DFT code, with a search for lower electronic states, 2 runs (120 atoms): 36 to 471 s each on 16 vCPUs (AMD EPYC).", "r²SCAN+rVV10 single point on a slab in our DFT code, with a search for lower electronic states (120 atoms): 214 s on 16 vCPUs (AMD EPYC).", "optB88-vdW single point on a slab in our DFT code, with a search for lower electronic states (120 atoms): 69 s on 16 vCPUs (AMD EPYC).", "RPBE single point on a slab in our DFT code, with a search for lower electronic states (120 atoms): 54 s on 16 vCPUs (AMD EPYC).", "searches for saddles and their ends with a learned potential, and not DFT (151 atoms): 33 s on one shared H100.", "rev-vdW-DF2 single point on a slab in our DFT code, with a search for lower electronic states (151 atoms): 1,317 s on 32 vCPUs (AMD EPYC).", "r²SCAN+rVV10 single point on a slab in our DFT code, with a search for lower electronic states (151 atoms): 1,476 s on 32 vCPUs (AMD EPYC).", "optB88-vdW single point on a slab in our DFT code, with a search for lower electronic states (151 atoms): 305 s on 32 vCPUs (AMD EPYC).", "RPBE single point on a slab in our DFT code, with a search for lower electronic states (151 atoms): 258 s on 32 vCPUs (AMD EPYC).", "rev-vdW-DF2 force constants of an adsorbate by finite differences in our DFT code, 6 runs (151 atoms): 1,159 to 5,831 s each on 16 vCPUs (AMD EPYC, Intel Xeon)."]}